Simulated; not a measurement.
{"formula": "K2Ba3Cu2Sb2S10", "space_group": "C2/m", "property": "effective masses", "method": {"name": "r²SCAN+rVV10 without spin–orbit coupling or phonons, as the bare bands' conductivity masses, averaged over each edge's carriers at 300 K", "program": "The DFT code and BoltzTraP2 26.3.1", "known_error": "In our tests against HSE06 with spin–orbit coupling, r²SCAN's mean masses were 8% off for the electrons of 12 semiconductors and 13% off for the holes of nine, which were mostly too light."}, "notes": ["A carrier's mass is the harmonic mean over directions.", "The distance to the next band is the least at one k-point, among the states within 0.1 eV of the edge.", "Coordinates of k are in the reciprocal axes of the conventional cell.", "The remaining notes are on the crystal's structure and ground state.", "r²SCAN+rVV10 puts Cu's and Ag's filled d levels too high, so such a compound's gap is typically 0.6 to 1.1 eV too narrow, and can close."], "structure": {"cell": {"a": 15.725, "b": 7.275, "c": 9.195, "beta": 115.26}, "sites": [["K", "4i", 0.2901, 0, 0.0646], ["Ba", "2a", 0, 0, 0], ["Ba", "4i", 0.1668, 0, 0.5083], ["Cu", "4h", 0, 0.2943, 0.5], ["Sb", "4i", 0.4319, 0, 0.7851], ["S", "4i", 0.381, 0, 0.4943], ["S", "8j", 0.066, 0.148, 0.7383], ["S", "8j", 0.172, 0.2542, 0.214]], "relaxed_in": "r²SCAN+rVV10", "starting_structure": "a calculated one from the Open Quantum Materials Database"}, "values": {"electron_mass_mₑ": 0.94, "electron_masses_by_direction_mₑ": {"along b": 0.58, "at 5° from the normal to the ab plane": 0.92, "at 5° from a": 2.6}, "electron_density_of_states_mass_mₑ": 2.1, "effective_density_of_conduction_states_at_300_K_per_cm3": 7.8e+19, "conduction_bottom_at": "near k = (0, 0.62, 0)", "distance_to_the_next_conduction_band_eV": 0.08, "hole_mass_mₑ": 2.7, "hole_masses_by_direction_mₑ": {"along b": 1.4, "at 10° from [10−1]": 3.6, "at 22° from [101]": 8.2}, "hole_density_of_states_mass_mₑ": 4.9, "effective_density_of_valence_states_at_300_K_per_cm3": 2.7e+20, "valence_top_at": "near k = (1.03, 0.4, −0.47)", "distance_to_the_next_valence_band_eV": 0.14}, "ground_state": {"method": "r²SCAN+rVV10", "program": "dft", "energy_above_hull_meV_per_atom": 4, "magnetic_order": "none"}, "run_times": {"this_property": ["r²SCAN+rVV10 single point with band energies, 6 runs (19 atoms, 30 k-points): from 12 s (bands at 36 k-points) to 49 s (bands at 320 k-points) on 16 vCPUs (AMD EPYC), summing to 3.1 min.", "r²SCAN+rVV10 single point with band energies (19 atoms, 30 k-points, bands at 2 k-points): 20 s on 4 vCPUs (AMD EPYC).", "BoltzTraP2, band interpolation and Boltzmann transport (19 atoms, 7 bands, 562 irreducible k-points): 19 s on 4 vCPUs (AMD EPYC).", "Together these used 52 vCPU-minutes."]}}